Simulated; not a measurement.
{"material": "amorphous SiO₂/largely crystalline HfO₂ with an oxide layer of 50% Ca and 50% Mg", "family": "dipole layers between amorphous silica and largely crystalline hafnia", "design": {"dopant": "Mg", "codopant": "Ca", "share": 50}, "added_cations_1e14_per_cm2": {"Ca": 3.63, "Mg": 3.63}, "method": "Learned potentials made this structure. NEP89 quenched the two films, and PET-MAD relaxed them, and then, with every mass set to 25 u, melted the middle of the stack at 5000 K, held it at 3200 K for 4.5 ps, cooled it to 1400 K in 9 ps and then to 100 K, and relaxed it. r²SCAN at 500 eV (PAW, Γ point, dipole correction) then relaxed it for up to 12 steps, towards 0.12 eV/Å. Atoms tagged 0 stayed where the potentials put them, and those tagged 2 moved as one body. The undoped stacks' and crystalline oxides' values were calculated beforehand in the DFT code, with the same PAW files. A threshold shift is the vacuum step of a blank, which is the same stack with a layer of HfO₂, less this stack's.", "check_against_measurements": "This method missed its check: for six elements, differences between mean shifts were 0.32 V off, where 0.25 was allowed and predicting no change gives 0.44. That supports a large change's direction, and not its size. The other quantities are unchecked. No measured shift was compared for Ca.", "limits": "There is no silicon channel, gate metal or fixed charge, and the layer was put at the interface by hand. The potentials have no explicit long-range electrostatics. PET-MAD's energies favour large dipoles more than r²SCAN's do, so it probably exaggerates differences between layers. The slab's free faces can set its gap. The melt's height is fixed by an assumed volume for each oxide, which the added thickness mostly repeats.", "note": "This is one small glass. Its step scatters from glass to glass by 0.6 to 1.2 V, depending on the layer, so only the mean of many is a prediction. A state's shares are as the DFT code divides it among the atoms, and another division would give other shares.", "zero_of_the_shifts": "The blank only adds HfO₂ to HfO₂, which should shift nothing, yet its vacuum step lies 0.26 ± 0.05 V from that of the stack with no layer, for an unknown cause. So the zero of these shifts is unsure by about that much, and those from the blank were mostly more negative than the measured ones.", "threshold_shift_of_all_cells_V": {"mean": -0.598, "standard_error": 0.076, "cells": 128, "mean_from_the_stack_with_no_layer": -0.333}, "r2SCAN": {"vacuum_step_hafnia_less_silica_eV": -1.529, "slab_gap_eV": 3.593, "highest_filled_state_shares": {"Si": 0.04, "O": 0.94, "Hf": 0.0, "Mg": 0.0, "Ca": 0.02}, "lowest_empty_state_shares": {"Si": 0.0, "O": 0.4, "Hf": 0.6, "Mg": 0.0, "Ca": 0.0}, "threshold_shift_V": -0.098, "largest_force_left_eV_per_angstrom": 0.112, "dopants": {"Ca": {"effective_coordination_number": 4.76, "oxygen_bond_angstrom": 2.318, "share_of_its_oxygens_on_Si": 0.5, "share_of_its_oxygens_on_Hf": 0.56}, "Mg": {"effective_coordination_number": 4.23, "oxygen_bond_angstrom": 2.022, "share_of_its_oxygens_on_Si": 0.82, "share_of_its_oxygens_on_Hf": 0.29}}, "Si_O_Si_bridges": 39, "oxygens_on_one_Si": 17, "O_O_bonds": 0}, "structure_from_the_learned_potentials": {"cell_angstrom": [10.5, 10.5, 29.0], "elements": "Si Si O O Si O O Si O Si Si Si O O O O Si Si O O O O Si O O O O O Si O Si O O O O O Si O Si O Si O O O O O O O O O Si O Si Si Si Si O Si O O O O O Si Si O O O O O O Si O O O O O O Hf O O O O O Hf O O Hf O Hf O O Hf O O O Hf Hf O Hf Hf O O Hf O O O O Hf Hf O Hf Hf Hf O O O O Hf O O O O O O O Hf O Hf Hf O O Hf O O O O Hf Hf Hf O Hf O O Mg Ca O Ca Ca O Ca O O O O Mg O O Mg Mg", "tags": "1001111011100101110100101010010110101001110001111110100011100001001110101122122121122222211111211212222112122221212111122211111121222121212111221111111111111111", "positions_angstrom": [[8.217, 7.438, 13.277], [10.06, 7.42, 6.572], [2.42, 7.739, 7.711], [3.561, 8.192, 10.068], [3.831, 3.103, 16.042], [0.816, 3.364, 9.844], [6.051, 8.373, 10.899], [6.4, 3.985, 7.119], [5.198, 1.932, 10.952], [5.101, 4.86, 11.42], [6.991, 3.108, 16.219], [7.18, 6.887, 6.266], [9.618, 8.591, 7.624], [5.02, 4.371, 12.943], [2.889, 2.609, 8.635], [0.357, 9.445, 9.965], [0.787, 3.234, 11.502], [7.71, 4.156, 9.909], [6.654, 5.325, 6.176], [10.327, 2.153, 12.108], [2.307, 5.9, 5.915], [6.117, 7.909, 5.535], [4.568, 7.896, 11.281], [0.992, 3.598, 7.109], [4.083, 4.154, 10.303], [8.722, 7.001, 5.706], [10.444, 7.091, 10.863], [6.251, 1.048, 8.682], [8.091, 9.01, 7.989], [4.496, 6.338, 11.491], [3.432, 8.661, 8.561], [2.135, 0.612, 10.843], [2.039, 7.024, 13.798], [0.709, 1.144, 8.556], [6.552, 4.905, 10.751], [4.889, 4.062, 7.688], [9.851, 5.698, 11.451], [2.571, 5.163, 8.389], [4.986, 8.916, 6.16], [0.414, 9.204, 12.614], [1.484, 0.053, 9.509], [7.104, 0.302, 11.273], [0.806, 8.001, 5.668], [0.138, 6.085, 7.333], [6.625, 2.439, 6.538], [2.42, 9.515, 14.377], [7.722, 2.589, 10.258], [8.893, 6.055, 12.703], [2.884, 9.427, 17.773], [9.057, 4.948, 10.264], [10.367, 8.634, 11.27], [2.778, 10.134, 8.554], [7.35, 9.28, 10.938], [1.266, 2.675, 8.444], [3.678, 4.028, 8.755], [6.469, 0.862, 7.058], [4.108, 7.464, 15.061], [3.199, 8.205, 13.9], [3.027, 2.803, 17.437], [7.447, 4.266, 8.318], [7.717, 10.283, 7.002], [4.834, 8.659, 7.767], [3.55, 8.438, 5.474], [6.531, 1.48, 10.277], [1.484, 5.181, 7.163], [7.299, 7.582, 7.752], [2.31, 2.944, 12.102], [8.093, 9.322, 9.531], [8.515, 8.561, 11.902], [5.354, 0.035, 6.133], [4.033, 8.63, 12.594], [2.321, 7.546, 6.096], [3.735, 4.616, 15.418], [5.06, 9.886, 16.065], [3.646, 4.406, 23.475], [6.091, 7.9, 23.523], [5.034, 1.198, 18.798], [6.411, 6.149, 21.711], [7.528, 0.901, 21.991], [9.144, 7.882, 14.506], [3.69, 6.145, 21.515], [0.251, 0.256, 15.288], [2.485, 4.251, 19.857], [8.945, 9.648, 21.514], [7.528, 4.4, 21.997], [8.899, 7.901, 23.472], [3.645, 0.901, 23.466], [2.28, 7.898, 21.992], [6.086, 0.896, 23.516], [2.16, 6.198, 15.637], [2.68, 8.002, 19.856], [2.672, 0.987, 19.866], [8.782, 9.419, 19.365], [10.136, 4.134, 19.591], [8.893, 0.903, 23.467], [8.024, 0.901, 19.795], [1.243, 8.198, 18.184], [10.193, 6.148, 23.1], [10.431, 9.892, 18.049], [2.28, 4.4, 21.997], [4.944, 9.646, 23.094], [6.41, 2.651, 21.708], [1.165, 9.649, 21.713], [6.605, 5.632, 18.467], [0.91, 7.728, 16.255], [6.09, 4.396, 23.526], [0.537, 4.778, 11.99], [8.938, 2.654, 21.514], [4.942, 6.147, 23.102], [2.276, 0.9, 21.995], [3.689, 2.656, 21.516], [9.658, 6.108, 19.544], [7.531, 7.898, 21.996], [3.852, 2.739, 19.388], [1.16, 6.148, 21.706], [9.855, 2.207, 17.77], [5.152, 6.937, 18.965], [7.94, 9.896, 17.471], [8.651, 2.858, 19.313], [8.897, 4.406, 23.472], [3.692, 9.646, 21.51], [1.159, 2.649, 21.705], [5.389, 2.603, 16.295], [5.542, 9.301, 18.467], [4.886, 4.436, 18.941], [0.757, 4.893, 15.863], [9.476, 0.592, 16.697], [3.175, 6.739, 17.386], [10.192, 9.648, 23.102], [3.369, 6.045, 19.333], [0.841, 7.896, 23.522], [0.836, 0.9, 23.524], [4.942, 2.649, 23.101], [7.319, 3.555, 17.76], [0.84, 4.396, 23.523], [7.623, 4.565, 19.956], [3.649, 7.899, 23.465], [3.872, 9.891, 19.44], [10.19, 2.649, 23.099], [4.857, 7.934, 16.989], [10.315, 8.065, 19.665], [6.158, 0.377, 17.277], [6.416, 9.647, 21.703], [8.939, 6.151, 21.514], [3.364, 3.614, 13.523], [9.14, 5.829, 15.672], [7.269, 4.296, 15.21], [0.984, 3.865, 17.878], [2.597, 0.326, 16.048], [7.638, 1.59, 16.099], [1.277, 0.776, 12.984], [7.761, 7.783, 19.854], [1.083, 6.161, 18.652], [8.602, 6.06, 17.881], [6.134, 6.446, 16.61], [0.428, 8.774, 14.555], [6.713, 7.14, 13.617], [3.182, 2.185, 14.883], [3.386, 2.044, 10.715], [5.804, 5.684, 14.583]]}, "structure_after_r2SCAN": {"cell_angstrom": [10.5, 10.5, 29.0], "elements": "Si Si O O Si O O Si O Si Si Si O O O O Si Si O O O O Si O O O O O Si O Si O O O O O Si O Si O Si O O O O O O O O O Si O Si Si Si Si O Si O O O O O Si Si O O O O O O Si O O O O O O Hf O O O O O Hf O O Hf O Hf O O Hf O O O Hf Hf O Hf Hf O O Hf O O O O Hf Hf O Hf Hf Hf O O O O Hf O O O O O O O Hf O Hf Hf O O Hf O O O O Hf Hf Hf O Hf O O Mg Ca O Ca Ca O Ca O O O O Mg O O Mg Mg", "tags": "1001111011100101110100101010010110101001110001111110100011100001001110101122122121122222211111211212222112122221212111122211111121222121212111221111111111111111", "positions_angstrom": [[8.198, 7.467, 13.271], [10.06, 7.42, 6.572], [2.42, 7.739, 7.711], [3.554, 8.194, 10.069], [3.79, 3.216, 16.072], [0.823, 3.379, 9.837], [6.032, 8.403, 10.893], [6.4, 3.985, 7.119], [5.2, 1.952, 10.933], [5.088, 4.872, 11.427], [6.952, 3.206, 16.244], [7.18, 6.887, 6.266], [9.618, 8.591, 7.624], [4.99, 4.387, 12.952], [2.889, 2.609, 8.635], [0.352, 9.466, 9.967], [0.772, 3.277, 11.494], [7.7, 4.168, 9.91], [6.654, 5.325, 6.176], [10.294, 2.217, 12.104], [2.307, 5.9, 5.915], [6.117, 7.909, 5.535], [4.555, 7.913, 11.289], [0.992, 3.598, 7.109], [4.072, 4.172, 10.303], [8.722, 7.001, 5.706], [10.436, 7.129, 10.873], [6.251, 1.048, 8.682], [8.091, 9.01, 7.989], [4.503, 6.357, 11.506], [3.432, 8.661, 8.561], [2.126, 0.642, 10.843], [2.027, 7.097, 13.819], [0.709, 1.144, 8.556], [6.534, 4.908, 10.745], [4.889, 4.062, 7.688], [9.834, 5.735, 11.446], [2.571, 5.163, 8.389], [4.986, 8.916, 6.16], [0.379, 9.262, 12.617], [1.486, 0.061, 9.511], [7.108, 0.32, 11.275], [0.806, 8.001, 5.668], [0.138, 6.085, 7.333], [6.625, 2.439, 6.538], [2.394, 9.612, 14.363], [7.727, 2.6, 10.259], [8.877, 6.091, 12.696], [2.891, 9.56, 17.801], [9.04, 4.977, 10.265], [10.349, 8.671, 11.274], [2.778, 10.134, 8.554], [7.337, 9.298, 10.932], [1.266, 2.675, 8.444], [3.678, 4.028, 8.755], [6.469, 0.862, 7.058], [4.077, 7.595, 15.096], [3.172, 8.292, 13.909], [2.986, 2.923, 17.469], [7.447, 4.266, 8.318], [7.717, 10.283, 7.002], [4.834, 8.659, 7.767], [3.55, 8.438, 5.474], [6.535, 1.493, 10.27], [1.484, 5.181, 7.163], [7.299, 7.582, 7.752], [2.29, 2.978, 12.105], [8.089, 9.318, 9.532], [8.496, 8.583, 11.902], [5.354, 0.035, 6.133], [4.018, 8.661, 12.594], [2.321, 7.546, 6.096], [3.698, 4.732, 15.449], [5.06, 10.005, 16.099], [3.658, 4.57, 23.517], [6.104, 8.065, 23.565], [5.002, 1.334, 18.829], [6.424, 6.313, 21.752], [7.54, 1.065, 22.032], [9.12, 7.92, 14.499], [3.703, 6.309, 21.556], [0.207, 0.344, 15.295], [2.472, 4.397, 19.897], [8.957, 9.812, 21.556], [7.541, 4.564, 22.038], [8.911, 8.065, 23.513], [3.657, 1.065, 23.508], [2.292, 8.062, 22.034], [6.099, 1.06, 23.557], [2.125, 6.323, 15.686], [2.68, 8.158, 19.894], [2.657, 1.135, 19.914], [8.805, 9.578, 19.403], [10.099, 4.292, 19.628], [8.905, 1.067, 23.509], [8.015, 1.059, 19.839], [1.236, 8.336, 18.217], [10.205, 6.312, 23.142], [10.446, 10.051, 18.081], [2.292, 4.564, 22.039], [4.957, 9.81, 23.136], [6.422, 2.815, 21.75], [1.177, 9.813, 21.754], [6.581, 5.748, 18.474], [0.905, 7.876, 16.282], [6.103, 4.56, 23.568], [0.533, 4.824, 11.968], [8.951, 2.818, 21.556], [4.954, 6.311, 23.144], [2.289, 1.064, 22.037], [3.702, 2.82, 21.558], [9.634, 6.268, 19.579], [7.544, 8.062, 22.038], [3.831, 2.88, 19.422], [1.173, 6.312, 21.747], [9.823, 2.346, 17.797], [5.147, 7.069, 18.984], [7.948, 10.026, 17.52], [8.627, 3.009, 19.338], [8.909, 4.57, 23.514], [3.705, 9.81, 21.552], [1.172, 2.813, 21.747], [5.346, 2.717, 16.324], [5.532, 9.434, 18.511], [4.858, 4.566, 18.952], [0.727, 5.024, 15.912], [9.465, 0.725, 16.724], [3.148, 6.879, 17.425], [10.204, 9.812, 23.143], [3.368, 6.191, 19.37], [0.854, 8.06, 23.564], [0.848, 1.064, 23.566], [4.954, 2.813, 23.143], [7.288, 3.673, 17.78], [0.852, 4.56, 23.564], [7.596, 4.727, 19.987], [3.661, 8.063, 23.506], [3.858, 10.041, 19.474], [10.203, 2.813, 23.141], [4.841, 8.062, 17.016], [10.32, 8.214, 19.705], [6.144, 0.493, 17.32], [6.428, 9.811, 21.744], [8.951, 6.315, 21.556], [3.301, 3.706, 13.539], [9.091, 5.916, 15.718], [7.234, 4.392, 15.233], [0.95, 4.002, 17.933], [2.579, 0.416, 16.05], [7.614, 1.701, 16.136], [1.22, 0.834, 12.993], [7.776, 7.945, 19.892], [1.061, 6.306, 18.684], [8.585, 6.187, 17.912], [6.1, 6.559, 16.618], [0.38, 8.863, 14.571], [6.691, 7.178, 13.596], [3.138, 2.296, 14.915], [3.381, 2.074, 10.737], [5.769, 5.751, 14.6]]}, "run_times": ["melt and quench of 2 cells with the learned potential PET-MAD, 64 runs (160 atoms): 2,110 to 10,808 s each on 4 vCPUs (AMD EPYC, Intel Xeon).", "r²SCAN relaxation, 128 runs (160 atoms): 82 to 822 s each on 16 vCPUs (AMD EPYC, Intel Xeon).", "HSE06 single point, 4 runs (160 atoms): 378 to 899 s each on 16 vCPUs (AMD EPYC, Intel Xeon)."]}